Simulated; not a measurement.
{"formula": "K2SeS5", "space_group": "P1", "property": "effective masses", "method": {"name": "r²SCAN+rVV10 without spin–orbit coupling or phonons, as the bare bands' conductivity masses, averaged over each edge's carriers at 300 K", "program": "The DFT code and BoltzTraP2 26.3.1", "known_error": "We have no test on bands as narrow as its holes', whose masses depend strongly on the functional, and whose real carriers often hop as small polarons, while in our tests the electrons' masses of 12 semiconductors were 8% off HSE06's."}, "notes": ["A carrier's mass is the harmonic mean over directions.", "The distance to the next band is the least at one k-point, among the states within 0.1 eV of the edge.", "Coordinates of k are in the reciprocal axes of the conventional cell.", "The remaining notes are on the crystal's structure and ground state.", "The gap in r²SCAN+rVV10 is typically 20 to 30% too narrow, by our tests."], "values": {"electron_mass_mₑ": 1.4, "electron_masses_by_direction_mₑ": {"at 21° from [01−1]": 0.74, "at 17° from [110]": 2.0, "at 24° from [10−1]": 3.0}, "electron_density_of_states_mass_mₑ": 2.5, "effective_density_of_conduction_states_at_300_K_per_cm3": 9.7e+19, "conduction_bottom_at": "near k = (0.15, 0.22, 0.25)", "distance_to_the_next_conduction_band_eV": 0.64, "hole_mass_mₑ": 3.3, "hole_masses_by_direction_mₑ": {"at 17° from c": 1.8, "at 19° from the normal to the bc plane": 3.5, "at 18° from the normal to the ac plane": 16}, "hole_density_of_states_mass_mₑ": 4.4, "effective_density_of_valence_states_at_300_K_per_cm3": 2.3e+20, "valence_top_at": "zone-boundary point k = (0, 0, 0.5)", "distance_to_the_next_valence_band_eV": 0.14}, "structure": {"cell": {"a": 6.483, "b": 6.524, "c": 6.843, "alpha": 64.25, "beta": 69.31, "gamma": 87.05}, "sites": [["K", "1a", 0, 0, 0], ["K", "1a", 0.4369, 0.4611, 0.0614], ["Se", "1a", 0.7345, 0.0424, 0.6151], ["S", "1a", 0.2574, 0.9662, 0.5039], ["S", "1a", 0.513, 0.0153, 0.9455], ["S", "1a", 0.5498, 0.8472, 0.4995], ["S", "1a", 0.7318, 0.4205, 0.3788], ["S", "1a", 0.9349, 0.4856, 0.05]], "relaxed_in": "r²SCAN+rVV10", "starting_structure": "a calculated one from the Alexandria database"}, "ground_state": {"method": "r²SCAN+rVV10", "program": "dft", "energy_above_hull_meV_per_atom": 103, "magnetic_order": "none"}, "run_times": {"this_property": ["r²SCAN+rVV10 single point with band energies, 5 runs (8 atoms, 48 k-points): from 10 s (bands at 122 k-points) to 19 s (bands at 289 k-points) on 16 vCPUs (Intel Xeon), summing to 70 s.", "BoltzTraP2, band interpolation and Boltzmann transport (8 atoms, 3 bands, 619 irreducible k-points): 13 s on 4 vCPUs (AMD EPYC).", "Together these used 20 vCPU-minutes."]}}